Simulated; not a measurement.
{"formula": "Mg2HgF6", "space_group": "P-31m", "property": "effective masses", "method": {"name": "r²SCAN without spin–orbit coupling or phonons, as the bare bands' conductivity masses, averaged over each edge's carriers at 300 K", "program": "The DFT code and BoltzTraP2 26.3.1", "known_error": "In our tests against HSE06 with spin–orbit coupling, r²SCAN's mean masses were 8% off for the electrons of 12 semiconductors and 13% off for the holes of nine, which were mostly too light."}, "notes": ["A carrier's mass is the harmonic mean over directions.", "The distance to the next band is the least at one k-point, among the states within 0.1 eV of the edge.", "Spin–orbit coupling on its heavy atoms can change the masses markedly.", "The remaining notes are on the crystal's structure and ground state.", "The gap of a halide in r²SCAN is typically 25 to 35% too narrow, by our tests.", "With spin–orbit coupling a gap in r²SCAN is usually too narrow, so it needn't be nearer the real one than the gap without."], "structure": {"cell": {"a": 5.236, "c": 4.81}, "sites": [["Mg", "2c", "1/3", "2/3", 0], ["Hg", "1b", 0, 0, 0.5], ["F", "6k", 0.3614, 0, 0.2197]], "relaxed_in": "r²SCAN", "starting_structure": "a calculated one from the Alexandria database"}, "values": {"electron_mass_mₑ": 0.62, "electron_masses_by_direction_mₑ": {"in the ab plane": 0.64, "along c": 0.6}, "electron_density_of_states_mass_mₑ": 0.61, "effective_density_of_conduction_states_at_300_K_per_cm3": 1.2e+19, "conduction_bottom_at": "Γ", "distance_to_the_next_conduction_band_eV": "over 5", "hole_mass_mₑ": 1.9, "hole_masses_by_direction_mₑ": {"in the ab plane": 2.3, "along c": 1.4}, "hole_density_of_states_mass_mₑ": 9.9, "effective_density_of_valence_states_at_300_K_per_cm3": 7.8e+20, "valence_top_at": "M", "distance_to_the_next_valence_band_eV": 0.0}, "ground_state": {"method": "r²SCAN", "program": "dft", "energy_above_hull_meV_per_atom": 35, "magnetic_order": "none"}, "notes_on_the_results": {"notes": ["Electrons, whose edge lies at Γ: 0.64 mₑ in the ab plane and 0.60 along c, with a harmonic mean of 0.62. Their density-of-states mass, with all bands and valleys, is 0.61 mₑ. At the edge's own wavevector, the next band lies 7.03 eV higher. Among the states within 0.1 eV of the edge, that vertical distance falls to about 6.49 eV."]}, "run_times": {"this_property": ["r²SCAN single point with band energies (9 atoms, 96 k-points, bands at 70 k-points): 8 s on 4 vCPUs (Intel Xeon).", "r²SCAN single point with band energies, 4 runs (9 atoms, 96 k-points): from 5 s to 8 s (both of those: bands at 320 k-points) on 16 vCPUs, summing to 25 s.", "BoltzTraP2, band interpolation and Boltzmann transport (9 atoms, 3 bands, 576 irreducible k-points): 10 s on 4 vCPUs (AMD EPYC).", "Together these used 7.9 vCPU-minutes."]}}